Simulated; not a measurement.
{"formula": "SrPbO3", "space_group": "Pnma", "property": "relaxed structure and formation energy", "method": {"name": "r²SCAN", "program": "dft", "known_error": "On oxides and halides in our tests, it missed measured formation enthalpies by 0.07 eV per atom and volumes by 1% on average. Its competing phases and elements may have used one too. Put on one zero, their energies agreed within 0.13 meV per atom in nine of ten, but about one magnetic run in fifty ended in another state."}, "notes": ["A learned potential took the relaxation's first steps, and DFT finished it. No distortion of lower symmetry was looked for, except any that an order of spins or orbitals brings, so the crystal may be unstable against one.", "The values with spin–orbit coupling rest on a further run, with no atom moved. All the others leave it out. In our tests on four compounds of Pb, formation energies lay 0.12 eV per atom below measured enthalpies on average without the coupling, and 0.03 below with it.", "The hull is built from a list of measured and predicted phases of these elements, in the same method. Most of those were relaxed by a learned potential and then loosely by DFT, which in a few left the potential's cell as it was.", "Without spin–orbit coupling, which lowers free atoms of Tl, Pb, Bi and Po, the cohesive energy is too high.", "A label such as O1 counts that element's sites, in the structure's order.", "The formation energy is relative to fcc Sr (ferromagnetic in r²SCAN, unlike the real metal; the moments lower that metal by about 8 meV per Sr atom), fcc Pb and O₂ molecules."], "values": {"formation_energy_eV_per_atom": -1.933, "energy_above_hull_meV_per_atom": 0, "cohesive_energy_eV_per_atom": 4.56, "band_gap_eV": 1.0, "gap_is_direct": true, "least_direct_gap_eV": 1.0, "density_g_per_cm3": 7.71, "volume_Å3_per_atom": 14.76, "magnetic_order": "none", "formation_energy_with_spin_orbit_eV_per_atom": -1.883, "band_gap_with_spin_orbit_eV": 0.98, "least_direct_gap_with_spin_orbit_eV": 0.98, "dimensions_of_bonding": 3, "is_polar": false, "nearest_neighbours_Å": {"Pb–O": 2.18, "Sr–O": 2.5}, "neighbours": {"Sr": "8 O at 2.50 to 2.96 Å [1 more O at 3.47 Å]", "Pb": "6 O at 2.18 Å [PbO₆ octahedron]", "O1": "2 Pb at 2.18 Å (147° apart) and 2 Sr at 2.50 and 2.58 Å", "O2": "2 Pb at 2.18 Å (149° apart) and 3 Sr (1 at 2.51, 1 at 2.79 and 1 at 2.96 Å)"}, "shortest_distances_of_other_pairs_Å": {"Sr–Pb": 3.42}, "lowest_mixture_of_other_formulas": [{"formula": "Sr2Pb3O8", "space_group": "C2/m", "share_of_atoms": 0.65, "formation_energy_eV_per_atom": -1.716, "structure_is_from": "Alexandria"}, {"formula": "Sr2PbO4", "space_group": "Pbam", "share_of_atoms": 0.35, "formation_energy_eV_per_atom": -2.272, "structure_is_from": "the Materials Project"}], "energy_above_that_mixture_meV_per_atom": -23}, "measured": ["Measured at an unlisted temperature: a = 5.964 Å, b = 8.320 Å and c = 5.860 Å (Zeitschrift für Naturforschung B 30, 277, 1975; COD 2002889). The relaxed volume is 1.5% larger. In the measured cell, the relaxed fractional coordinates put every atom within 0.10 Å of its measured place.", "The measured enthalpy of formation is −1.968 eV per atom, at 298 K, by solution calorimetry, taken here to be of the form with space group Pnma (Klein et al., Journal of Chemical Thermodynamics, 2002).", "A measured enthalpy of formation is usually for about 298 K, and from the elements in their standard states. It includes zero-point motion and the heat that the compound and its elements take up from 0 K, which a calculated formation energy leaves out.", "Measured: band gap 1.76 eV (optical).", "Measured: density 7.828 g/cm³ (perovskite, from unit-cell volume).", "Measured: density 7.79 g/cm³ (orthorhombic distorted perovskite).", "Measured: formation enthalpy -949.4 kJ/mol, or -1.968 eV/atom (powder, 298.15 K, isoperibol solution calorimetry in 6M HCl).", "Measured: formation enthalpy -949.4 kJ/mol (powder, 298.15 K, isoperibol solution calorimetry in 6M HCl).", "Measured: volume 14.54 Å³/atom (diffraction)."], "structure": {"cell": {"a": 6.013, "b": 8.355, "c": 5.876}, "sites": [["Sr", "4c", 0.0491, 0.25, 0.4875], ["Pb", "4a", 0, 0, 0], ["O", "4c", 0.4639, 0.25, 0.597], ["O", "8d", 0.2045, 0.5511, 0.7016]], "relaxed_in": "r²SCAN", "before_relaxation": {"source": "a measured one from the Crystallography Open Database", "space_group": "Pnma", "cell": {"a": 5.964, "b": 8.32, "c": 5.86}, "sites": [["Sr", "4c", 0.0453, 0.25, 0.4879], ["Pb", "4a", 0, 0, 0], ["O", "4c", 0.4654, 0.25, 0.6129], ["O", "8d", 0.204, 0.553, 0.7046]]}}, "notes_on_the_results": {"notes": ["Through its 8 O, Sr shares faces with 2 Pb, edges with 4 Sr and 4 Pb, and corners with 6 Sr and 2 Pb. Through its 6 O, Pb shares faces with 2 Sr, edges with 4 Sr, and corners with 2 Sr and 6 Pb (Pb–O–Pb 147 to 149°).", "Learned potentials relaxed some other structures of this formula and put them higher, and DFT didn't calculate them, so one may still be lower. The nearest are in space groups Imma and I4/mcm, and are estimated to lie about 20 and 40 meV per atom higher.", "The relaxed crystal is itself among the listed phases, one from the Materials Project, and the Materials Project or the COD lists a sample in its space group.", "No moments survive from a start with parallel spins.", "The band gap is direct, at Γ.", "At its size, the gap in r²SCAN is typically 20 to 40% too narrow, by our tests, and can be under half the real one."]}, "run_times": {"relaxation_and_ground_state": ["r²SCAN single point, 3 runs (20 atoms): from 8 s (24 k-points) to 21 s (144 k-points) on 4 vCPUs (Intel Xeon), summing to 48 s.", "r²SCAN relaxation (20 atoms, 36 k-points, 5 steps): 5 s on 16 vCPUs (AMD EPYC).", "r²SCAN single point with band energies (20 atoms, 36 k-points, bands at 72 k-points): 12 s on 16 vCPUs (AMD EPYC).", "r²SCAN single point with band energies (20 atoms, 36 k-points, bands at 18 k-points): 10 s on 4 vCPUs (Intel Xeon).", "r²SCAN+SOC single point with band energies (20 atoms, 24 k-points, bands at 12 k-points): 16 s on 16 vCPUs (AMD EPYC).", "Together these used 13 vCPU-minutes."]}}